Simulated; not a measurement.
{"formula": "Na2C3O2", "space_group": "C2/c", "property": "relaxed structure and formation energy", "method": {"name": "r²SCAN", "program": "dft", "known_error": "On compounds other than oxides and halides in our tests, it missed measured formation enthalpies by 0.06 eV per atom and volumes by 1.6% on average. Its competing phases and elements may have used any of our builds. Put on one zero, their energies agreed within 0.13 meV per atom in nine of ten, but about one magnetic run in fifty ended in another state."}, "notes": ["A learned potential took the relaxation's first steps, and DFT finished it. No distortion of lower symmetry was looked for, except any that an order of spins or orbitals brings, so the crystal may be unstable against one.", "The hull is built from a list of measured and predicted phases of these elements, in the same method. Most of those were relaxed by a learned potential and then loosely by DFT, which in a few left the potential's cell as it was.", "A label such as C1 counts that element's sites, in the structure's order.", "The formation energy is relative to bcc Na, graphite and O₂ molecules.", "Our list of phases has no other structure of this formula, so none was compared.", "The gap in r²SCAN is typically 20 to 30% too narrow, by our tests."], "structure": {"cell": {"a": 9.314, "b": 7.281, "c": 6.322, "beta": 119.44}, "sites": [["Na", "8f", 0.1858, 0.1211, 0.2333], ["C", "4e", 0, 0.495, 0.25], ["C", "4e", 0, 0.6949, 0.25], ["C", "4e", 0, 0.8647, 0.25], ["O", "8f", 0.1376, 0.4147, 0.3331]], "relaxed_in": "r²SCAN", "before_relaxation": {"source": "a measured one from the Crystallography Open Database", "space_group": "C2/c", "cell": {"a": 9.381, "b": 7.293, "c": 6.443, "beta": 119.98}, "sites": [["Na", "8f", 0.1858, 0.1205, 0.2327], ["C", "4e", 0, 0.4932, 0.25], ["C", "4e", 0, 0.7043, 0.25], ["C", "4e", 0, 0.8725, 0.25], ["O", "8f", 0.1386, 0.4111, 0.3295]]}}, "values": {"formation_energy_eV_per_atom": -0.767, "energy_above_hull_meV_per_atom": 327, "cohesive_energy_eV_per_atom": 5.15, "band_gap_eV": 4.0, "gap_is_direct": false, "least_direct_gap_eV": 4.05, "density_g_per_cm3": 2.03, "volume_Å3_per_atom": 13.33, "magnetic_order": "none", "dimensions_of_bonding": 3, "is_polar": false, "nearest_neighbours_Å": {"C–C": 1.24, "C–O": 1.26, "Na–O": 2.33}, "neighbours": {"Na": "3 O (1 at 2.33, 1 at 2.41 and 1 at 2.42 Å) and 5 C at 2.58 to 3.02 Å [2 more C at 3.25 to 3.26 Å]", "C1": "2 O at 1.26 Å (125° apart) and 1 C at 1.46 Å", "C2": "2 C at 1.24 and 1.46 Å (180° apart) and 4 Na (2 at 2.93 and 2 at 2.99 Å)", "C3": "1 C at 1.24 Å and 4 Na (2 at 2.58 and 2 at 2.67 Å)", "O": "1 C at 1.26 Å and 3 Na (1 at 2.33, 1 at 2.41 and 1 at 2.42 Å)"}, "shortest_distances_of_other_pairs_Å": {"Na–Na": 3.52}, "lowest_mixture_of_other_formulas": [{"formula": "Na2CO3", "space_group": "C2/m", "share_of_atoms": 0.429, "formation_energy_eV_per_atom": -1.875, "structure_is_from": "the Materials Project"}, {"formula": "C", "share_of_atoms": 0.357}, {"formula": "Na2O", "space_group": "Fm-3m", "share_of_atoms": 0.214, "formation_energy_eV_per_atom": -1.356, "structure_is_from": "the Materials Project"}], "energy_above_that_mixture_meV_per_atom": 327}, "measured": ["Measured at 293 K: a = 9.381 Å, b = 7.293 Å, c = 6.443 Å and β = 119.98° (Krüger et al., Angewandte Chemie International Edition, 2024; COD 1571471). The relaxed volume is 2.2% smaller. In the measured cell, the relaxed fractional coordinates put every atom within 0.07 Å of its measured place. One C atom's nearest C in the measured crystal lies at 1.54 Å, and in the relaxed one those two lie 1.46 Å apart. Either the calculation or the measurement may be at fault, since published coordinates are often much less sure than the cell.", "Measured: volume 13.64 Å³/atom (293 K, diffraction)."], "notes_on_the_results": {"notes": ["Through its 3 O, Na shares an edge with 1 Na, and corners with 4 Na (Na–O–Na 97 to 107°). That count leaves out C.", "The relaxed crystal is itself among the listed phases, and the Materials Project or the COD lists a sample in its space group.", "No moments survive from a start with parallel spins.", "The band gap is indirect, from a point near k = (0.59, 0, −0.2) to the zone-boundary point k = (1, 0, 0). The least direct gap lies at a point near k = (0.75, 0, −0.03). Here k is in the reciprocal axes of the conventional cell."]}, "run_times": {"relaxation_and_ground_state": ["r²SCAN single point (14 atoms, 48 k-points, spin-polarised): 9 s on 4 vCPUs (AMD EPYC).", "r²SCAN single point (14 atoms, 245 k-points): 6 s on 16 vCPUs (AMD EPYC).", "r²SCAN relaxation (14 atoms, 48 k-points, 7 steps): 13 s on 4 vCPUs (AMD EPYC).", "r²SCAN single point with band energies (14 atoms, 48 k-points, bands at 118 k-points): 9 s on 16 vCPUs (AMD EPYC).", "r²SCAN single point with band energies, 2 runs (14 atoms, 48 k-points): 8 s (bands at 45 k-points) and 11 s (bands at 52 k-points) on 4 vCPUs (AMD EPYC).", "Together these used 6.7 vCPU-minutes."]}}